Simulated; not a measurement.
{"formula": "Sr3TiV2O9", "space_group": "C2", "property": "effective masses", "method": {"name": "r²SCAN+U without spin–orbit coupling or phonons, as the bare bands' conductivity masses, averaged over each edge's carriers at 300 K", "program": "The DFT code and BoltzTraP2 26.3.1", "known_error": "We have no test on magnets, whose masses depend strongly on the functional and the U."}, "notes": ["A carrier's mass is the harmonic mean over directions.", "The distance to the next band is the least at one k-point, among the states within 0.1 eV of the edge.", "The moments are held in their order, which a real crystal may have lost at 300 K. Another order, even of nearly the same energy, can halve or double a heavy mass.", "These masses can depend strongly on the U, and with the same U two codes differed by a quarter in one of our tests. Real carriers in such a crystal may hop as small polarons, which are left out.", "The remaining notes are on the crystal's structure and ground state.", "r²SCAN+U can choose the wrong magnetic order, or give one to a crystal that really has none.", "A U can give moments to a compound with one d electron that really has none, as it does the metal SrVO₃, and VO₂, whose ions really pair.", "With a U, an order of the d orbitals can distort a crystal far more than it really does."], "caution": "Some of these results are doubtful; see the notes after them.", "values": {"electron_mass_mₑ": 1.0, "electron_masses_by_direction_mₑ": {"along b": 0.55, "at 20° from [101]": 0.96, "along [10−1]": 41}, "electron_density_of_states_mass_mₑ": 2.2, "effective_density_of_conduction_states_at_300_K_per_cm3": 8e+19, "distance_to_the_next_conduction_band_of_its_spin_eV": 0.55, "hole_mass_mₑ": 2.9, "hole_masses_by_direction_mₑ": {"normal to the ab plane": 2.5, "along b": 2.7, "along a": 3.5}, "hole_density_of_states_mass_mₑ": 4.3, "effective_density_of_valence_states_at_300_K_per_cm3": 2.2e+20, "distance_to_the_next_valence_band_of_its_spin_eV": 0.0}, "structure": {"cell": {"a": 9.55, "b": 5.457, "c": 6.714, "beta": 90.93}, "sites": [["Sr", "2a", 0, 0, 0], ["Sr", "4c", 0.1663, 0.5008, 0.3333], ["Ti", "2b", 0, 0.9963, 0.5], ["V", "4c", 0.1662, 0.5019, 0.8354], ["O", "2a", 0, 0.4944, 0], ["O", "4c", 0.0849, 0.7584, 0.6698], ["O", "4c", 0.088, 0.2653, 0.6681], ["O", "4c", 0.1639, 0.0075, 0.3325], ["O", "4c", 0.2491, 0.7303, 0.0007]], "relaxed_in": "r²SCAN+U (U = 1.4 eV on Ti and 1 eV on V)", "starting_structure": "a calculated one from the Alexandria database"}, "ground_state": {"method": "r²SCAN+U", "program": "dft", "energy_above_hull_meV_per_atom": 1, "magnetic_order": "antiferromagnetic"}, "notes_on_the_results": {"notes": ["The gap of these bands, 0.53 eV, is well under HSE06's, 1.91, but HSE06 can overstate the gaps of such compounds, so either may be the nearer.", "The real crystal may be a metal, without these band edges.", "The magnetic cell is twice as large as the crystal's primitive cell. That folds the bands, so the next band can be the same one, brought from another wavevector.", "The remaining notes are on the crystal's structure and ground state.", "The crystal's relaxation began in space group P-3m1 with 15 atoms in the primitive cell, and didn't keep that symmetry."]}, "run_times": {"this_property": ["r²SCAN+U single point with band energies, 5 runs (30 atoms, 120 k-points, spin-polarised): from 66 s (bands at 50 k-points) to 4.4 min (bands at 320 k-points) on 16 vCPUs (AMD EPYC), summing to 17 min.", "BoltzTraP2, band interpolation and Boltzmann transport (30 atoms, 6 bands, 558 irreducible k-points): 6 s on 4 vCPUs (AMD EPYC).", "Together these used 4.4 vCPU-hours."]}}